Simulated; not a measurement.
{"series": "Al(CH2CHCH2)(C2H5)* → Al(C2H5)* + CH2CHCH2*, on the clean faces of conductors", "what_changes": "the face", "about": "These values are gathered from the members' own records, and the series may have further members that aren't given here. A pair of members is compared in the methods that have both. The methods disagree on it if two put it in opposite orders, each by more than any stated margin, and it's otherwise too close to tell if one is within that margin. Signs are counted likewise. A percentage is null where the mean size is within the margin. Agreement between methods doesn't show that they're right.", "quantities": [{"quantity": "the reaction's energy, in eV", "methods_and_checks": ["Plane-wave PAW DFT. rev-vdW-DF2 made the structures and vibrations, from starts that learned potentials proposed, and r²SCAN+rVV10, optB88-vdW and RPBE are single points on those structures. optB88-vdW is close kin to rev-vdW-DF2, so their agreement shows little, and RPBE has no dispersion, so it binds large fragments too weakly. A star marks what is adsorbed. Each fragment is alone in its cell on a clean face, where a film that grows is crowded and rough. Energies are electronic, with no zero-point energy unless they say so. Against 9 binding energies of H, O and small molecules on Ru, Rh and Ir, derived from measurements, the mean absolute error was 0.33 eV (29% of the mean size) in rev-vdW-DF2, 0.49 (43%) in r²SCAN+rVV10, 0.33 (29%) in optB88-vdW and 0.29 (25%) in RPBE. In rev-vdW-DF2, all of them were too strong. RPBE's error is mostly that of NH₃ and two alkanes, which it binds too weakly or not at all. In rev-vdW-DF2, 7 differences between them of over 0.2 eV (0.61 on average) were 25% off, and 100% had the right sign. So rev-vdW-DF2 missed our pass mark (0.2 eV and 25%, with differences under 50% off and 85% right in sign). Trends between faces are barely tested. No measured case had a halogen, a precursor or a large ligand, or was on Mo or a compound. In all 26 whole reactions that were checked against tabulated enthalpies (of metal halides, carbonyls and RuO₄), all four methods put the way from the gaseous precursor to the film too far uphill, by a mean 1.6 to 1.9 eV a molecule (47% to 57% of the mean size). Their spread doesn't show this error, and how it's shared among the steps is unknown."], "members": [{"member": "CoAl(110)", "rev-vdW-DF2": -0.24, "r²SCAN+rVV10": -0.22, "optB88-vdW": -0.24, "RPBE": -0.33}, {"member": "IrAl(110)", "rev-vdW-DF2": -0.51, "r²SCAN+rVV10": -0.51, "optB88-vdW": -0.47, "RPBE": -0.68}, {"member": "NiAl(100)", "rev-vdW-DF2": -0.74, "r²SCAN+rVV10": -0.68, "optB88-vdW": -0.79, "RPBE": -0.92}, {"member": "NiAl(110)", "rev-vdW-DF2": 0.04, "r²SCAN+rVV10": -0.06, "optB88-vdW": 0.14, "RPBE": 0.06}, {"member": "Ni₂Al₃(10-11)", "rev-vdW-DF2": -0.53, "r²SCAN+rVV10": -0.44, "optB88-vdW": -0.58, "RPBE": -0.71}, {"member": "RhAl(110)", "rev-vdW-DF2": -0.35, "r²SCAN+rVV10": -0.34, "optB88-vdW": -0.36, "RPBE": -0.46}], "agreement": {"margin": 0.05, "all methods but RPBE": {"on_each_member's_sign": {"agree": 5, "disagree": 1}, "on_each_pair's_order": {"agree": 14, "disagree": 1}}, "all methods": {"on_each_member's_sign": {"agree": 5, "disagree": 1}, "on_each_pair's_order": {"agree": 14, "disagree": 1}}, "r²SCAN+rVV10 against rev-vdW-DF2": {"on_each_member's_sign": {"agree": 5, "disagree": 0, "too_close_to_tell": 1}, "on_each_pair's_order": {"agree": 14, "disagree": 0, "too_close_to_tell": 1}, "mean_difference": 0.0133, "mean_absolute_difference_as_percent_of_the_mean_size": 11.6, "mean_absolute_difference_in_changes_between_members_as_percent_of_their_mean_size": 23.1}, "optB88-vdW against rev-vdW-DF2": {"on_each_member's_sign": {"agree": 5, "disagree": 0, "too_close_to_tell": 1}, "on_each_pair's_order": {"agree": 14, "disagree": 0, "too_close_to_tell": 1}, "mean_difference": 0.005, "mean_absolute_difference_as_percent_of_the_mean_size": 10.4, "mean_absolute_difference_in_changes_between_members_as_percent_of_their_mean_size": 20.9}, "RPBE against rev-vdW-DF2": {"on_each_member's_sign": {"agree": 5, "disagree": 0, "too_close_to_tell": 1}, "on_each_pair's_order": {"agree": 14, "disagree": 0, "too_close_to_tell": 1}, "mean_difference": -0.118, "mean_absolute_difference_as_percent_of_the_mean_size": 31.1, "mean_absolute_difference_in_changes_between_members_as_percent_of_their_mean_size": 27.0}}}, {"quantity": "the barrier, as the rise from the reactants to the highest of them, the top and the products, in eV", "methods_and_checks": ["Plane-wave PAW DFT. rev-vdW-DF2 made the structures and vibrations, from starts that learned potentials proposed, and r²SCAN+rVV10, optB88-vdW and RPBE are single points on those structures. optB88-vdW is close kin to rev-vdW-DF2, so their agreement shows little, and RPBE has no dispersion, so it binds large fragments too weakly. A star marks what is adsorbed. Each fragment is alone in its cell on a clean face, where a film that grows is crowded and rough. Energies are electronic, with no zero-point energy unless they say so. Against 15 barriers of small molecules on Ru, Rh, Ir and NiAl, derived from measurements (three are those of functionals that match molecular beams, one of them RPBE), the mean absolute error was 0.41 eV (46% of the mean size) in rev-vdW-DF2, 0.50 (55%) in r²SCAN+rVV10, 0.35 (39%) in optB88-vdW and 0.16 (18%) in RPBE. On average rev-vdW-DF2 put the 7 from the gas 0.56 eV (77%) too low, the 5 splittings on the surface 0.29 eV (31%) too low and the 3 recombinations 0.28 eV (22%) too high. In rev-vdW-DF2, 29 differences between them of over 0.2 eV (0.87 on average) were 58% off, and 86% had the right sign. So rev-vdW-DF2 missed our pass mark (0.2 eV and 25%, with differences under 50% off and 85% right in sign). RPBE met it. Trends between faces are barely tested. No measured case had a halogen, a precursor or a large ligand, or was on Mo or a silicide. In all 26 whole reactions that were checked against tabulated enthalpies (of metal halides, carbonyls and RuO₄), all four methods put the way from the gaseous precursor to the film too far uphill, by a mean 1.6 to 1.9 eV a molecule (47% to 57% of the mean size). Their spread doesn't show this error, and how it's shared among the steps is unknown."], "members": [{"member": "CoAl(110)", "rev-vdW-DF2": 0.18, "r²SCAN+rVV10": 0.17, "optB88-vdW": 0.22, "RPBE": 0.26}, {"member": "IrAl(110)", "rev-vdW-DF2": 0.27, "r²SCAN+rVV10": 0.26, "optB88-vdW": 0.29, "RPBE": 0.27}, {"member": "NiAl(100)", "rev-vdW-DF2": 0.15, "r²SCAN+rVV10": 0.28, "optB88-vdW": 0.1, "RPBE": 0.1}, {"member": "NiAl(110)", "note": "In DFT a rough band between a minimum of the reactants and one of the products showed no saddle above both, so the top is the highest minimum on it.", "rev-vdW-DF2": 0.24, "r²SCAN+rVV10": 0.07, "optB88-vdW": 0.39, "RPBE": 0.45}, {"member": "Ni₂Al₃(10-11)", "note": "On a rigid slab the saddle has no imaginary mode, so its lowest one is left out of the rates.", "rev-vdW-DF2": 0.03, "r²SCAN+rVV10": 0.1, "optB88-vdW": 0.02, "RPBE": 0.0}, {"member": "RhAl(110)", "rev-vdW-DF2": 0.22, "r²SCAN+rVV10": 0.22, "optB88-vdW": 0.19, "RPBE": 0.25}], "agreement": {"margin": 0.05, "all methods but RPBE": {"on_each_member's_sign": {"agree": 5, "disagree": 0, "too_close_to_tell": 1}, "on_each_pair's_order": {"agree": 5, "disagree": 6, "too_close_to_tell": 4}}, "all methods": {"on_each_member's_sign": {"agree": 5, "disagree": 0, "too_close_to_tell": 1}, "on_each_pair's_order": {"agree": 4, "disagree": 6, "too_close_to_tell": 5}}, "r²SCAN+rVV10 against rev-vdW-DF2": {"on_each_member's_sign": {"agree": 5, "disagree": 0, "too_close_to_tell": 1}, "on_each_pair's_order": {"agree": 5, "disagree": 3, "too_close_to_tell": 7}, "mean_difference": 0.00167, "mean_absolute_difference_as_percent_of_the_mean_size": 35.8, "mean_absolute_difference_in_changes_between_members_as_percent_of_their_mean_size": 115.9}, "optB88-vdW against rev-vdW-DF2": {"on_each_member's_sign": {"agree": 5, "disagree": 0, "too_close_to_tell": 1}, "on_each_pair's_order": {"agree": 10, "disagree": 0, "too_close_to_tell": 5}, "mean_difference": 0.02, "mean_absolute_difference_as_percent_of_the_mean_size": 27.5, "mean_absolute_difference_in_changes_between_members_as_percent_of_their_mean_size": 82.1}, "RPBE against rev-vdW-DF2": {"on_each_member's_sign": {"agree": 5, "disagree": 0, "too_close_to_tell": 1}, "on_each_pair's_order": {"agree": 9, "disagree": 0, "too_close_to_tell": 6}, "mean_difference": 0.04, "mean_absolute_difference_as_percent_of_the_mean_size": 36.7, "mean_absolute_difference_in_changes_between_members_as_percent_of_their_mean_size": 109.9}}}]}